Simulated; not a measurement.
{"formula": "C6H3O2NCl2", "space_group": "P-1", "property": "refractive index and optical absorption", "method": {"name": "r²SCAN+rVV10 by independent particles, moved to HSE06's gap, without excitons, local fields, phonons or spin–orbit coupling", "program": "dft", "known_error": "In our tests on three crystals of molecules or rare-gas atoms the refractive index was 6 to 9% too high, partly because their relaxed cells are denser than the measured ones."}, "notes": ["Local fields, which are strong in a molecule or a molecular ion, would lower the index most along its bonds, and can halve the birefringence, though they hardly changed a carbonate's.", "The onsets rest on HSE06's gap, which is too narrow in such crystals, and leave out excitons, which lower a real edge and so take back much of that error, or reverse it. In our two tests, that gap lay 0.3 and 0.4 eV above the measured edge of absorption.", "Coordinates of k are in the reciprocal axes of the conventional cell.", "The remaining notes are on the crystal's structure and ground state.", "Another structure of this formula may hold other molecules, as an isomer does, and then isn't a form of the same compound.", "In a crystal of molecules, the gap in r²SCAN+rVV10 was typically 35 to 45% narrower than by G₀W₀ in our tests."], "structure": {"cell": {"a": 7.087, "b": 7.193, "c": 8.155, "alpha": 71.31, "beta": 70.85, "gamma": 64.14}, "sites": [["C", "2i", 0.061, 0.2397, 0.1057], ["C", "2i", 0.0948, 0.7313, 0.1282], ["C", "2i", 0.102, 0.2503, 0.7536], ["C", "2i", 0.114, 0.734, 0.9534], ["C", "2i", 0.2563, 0.2206, 0.9859], ["C", "2i", 0.28, 0.2277, 0.8078], ["H", "2i", 0.0455, 0.2333, 0.2439], ["H", "2i", 0.2287, 0.7136, 0.1757], ["H", "2i", 0.3931, 0.2007, 0.0308], ["O", "2i", 0.0035, 0.1697, 0.5517], ["O", "2i", 0.2236, 0.3357, 0.4498], ["N", "2i", 0.1119, 0.2513, 0.5717], ["Cl", "2i", 0.3592, 0.7052, 0.8054], ["Cl", "2i", 0.4706, 0.8074, 0.3305]], "relaxed_in": "r²SCAN+rVV10", "starting_structure": "a measured one from the Crystallography Open Database"}, "values": {"refractive_index_at_long_wavelengths": 1.84, "electronic_permittivity": 3.4, "refractive_index_at_589_nm": 1.91, "refractive_index_at_589_nm_by_polarisation": {"perpendicular to the ac plane": 1.58, "at 25° from c": 1.97, "at 45° from a": 2.14}, "birefringence_at_long_wavelengths": 0.495, "birefringence_at_589_nm": 0.559, "abbe_number": 16, "onset_of_direct_absorption_at_1_per_μm_eV": 3.37, "onset_above_band_gap_eV": 0.1, "onset_of_direct_absorption_at_10_per_μm_eV": 3.63, "direct_absorption_at_589_nm_per_μm": 0, "efficiency_of_an_ideal_solar_cell_0.5_μm_thick_by_direct_absorption_percent": 1.9}, "ground_state": {"method": "r²SCAN+rVV10", "program": "dft", "energy_above_hull_meV_per_atom": 467, "magnetic_order": "none"}, "notes_on_the_results": {"notes": ["Every transition is moved up by 0.88 eV, which makes the least direct gap 3.32 eV, as in HSE06. The band gap in HSE06 is 3.27 eV, and without phonons nothing is absorbed between the two.", "The transition across r²SCAN+rVV10's least direct gap, at the zone-boundary point k = (0.5, 0.5, 0.5), is forbidden or nearly so: its Kane energy 2|p|²/m is under 0.01 eV. The first transition at that point whose mean Kane energy is 1 eV or more lies 2.08 eV higher.", "Some polarisation reaches 1 per μm at 3.35 eV, and at 3.71 eV all of them do, a spread of 0.36 eV. The first polarisation lies at 14° from a and the last at 32° from b, 76° apart.", "Up to 10 eV, the mean ε₂, smoothed by 0.1 eV, has 5 peaks, of which the lowest in energy and the most prominent are 1.1 at 3.7 eV, 2.4 at 4.4 eV, 5.6 at 5.5 eV and 1.0 at 8.9 eV.", "The remaining notes are on the crystal's structure and ground state.", "Another structure of this formula, a measured one (COD 4512760) in space group C2/c, lies 220 meV per atom below the crystal."]}, "run_times": {"this_property": ["HSE06 single point with band energies (28 atoms, 36 k-points, bands at 6 k-points): 38 s on 16 vCPUs (Intel Xeon).", "r²SCAN+rVV10 single point with independent-particle optics (28 atoms, 48 k-points, 136 bands, k·p interpolation between the k-points): 30 s on 16 vCPUs (Intel Xeon).", "r²SCAN+rVV10 single point with independent-particle optics (28 atoms, 48 k-points, 1 k-point for the optics, 39 empty bands): 43 s on 16 vCPUs (Intel Xeon).", "Together these used 30 vCPU-minutes."]}}